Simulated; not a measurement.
{"material": "amorphous B₅₃Si₃₂C₁₅ at 2.195 g/cm³", "family": "covalent amorphous films", "design": {"base": "B", "second": "Si", "second_percent": 32, "third": "C", "third_percent": 15, "fourth": null, "fourth_percent": 0, "packing": 89}, "nominal_atomic_percent": {"B": 53.0, "C": 15.0, "Si": 32.0}, "method": "One cell of this glass, which learned potentials quenched from the melt and DFT then relaxed. One cell's values scatter about the glass's. Springs hindered gas molecules from forming while it was hot, and where there is Si they also hinder any O from bonding to C or H. The density is an input. So fast a quench leaves far more dangling bonds than a real film has, and the composition may really crystallise or unmix. VASP then calculated the cells in r²SCAN+rVV10 at one k-point, without spin. A cell counts as relaxed if no force is over 0.15 eV/Å. A learned potential proposes how the ions follow a strain or a field, and directions in which it slides are pinned. That can leave one cell's modulus a fifth too high. The moduli are Voigt's averages, an upper bound. Neighbours are counted within 0.4 Å of the sum of their covalent radii but not across four-membered rings, and their means are over the atoms other than hydrogen. The mean bond length averages each kind of bond's median, and leaves out bonds to hydrogen. The formation energy is from the elements' crystals and molecules, whose runs had their own cutoff and k-meshes, with no correction. The electrons' responses are plain r²SCAN's. The spectrum is of independent electrons on a finer mesh, with the empty bands raised by HSE06's shift. The index is at 633 nm, from ε∞ in a finite field, with that spectrum's dispersion. A defect's absorption can pull a cell's index below √ε∞.", "check_against_measurements": {"summary": "Against measurements on deposited films, at their measured densities, this method's mean error, and its root-mean-square error in a change, were: Young's modulus 15% high and 31% (9 cases, and 4 with no value); index 31% high and 76% (10 cases, and 7 with no value); dielectric constant κ 4% low and 23% (13 cases, and 1 with no value). Over amorphous materials of all sorts, they were 1% high and 2% for 50 bond lengths, and 1% high and 13% for 53 coordination numbers. The index did no better than predicting no change. No formation energy or thermal conductivity was compared.", "properties": {"Young's modulus": {"bar": "missed, with an error in a change of 31%, against a bar of 22% and 143% for predicting no change", "least_change_taken_as_resolved": "37%"}, "dielectric constant κ": {"bar": "missed, with an error in a change of 23%, against a bar of 15% and 40% for predicting no change", "least_change_taken_as_resolved": "27%"}, "mean bond length": {"bar": "missed, with an error in a change of 2.7% among films, against a bar of 2% and 22% for predicting no change", "least_change_taken_as_resolved": "4%"}, "mean coordination number": {"bar": "missed, with an error in a change of 13% (15% among films), against a bar of 10% and 69% for predicting no change", "least_change_taken_as_resolved": "17%"}}, "failed": {"refractive index": "an error in a change of 76%, against a bar of 3.5% and 18% for predicting no change"}}, "atoms_in_the_cell": {"B": 52, "C": 15, "Si": 31}, "density_g_per_cm3": 2.195, "youngs_modulus_gpa": 166.987, "mean_coordination": 4.592, "mean_bond_length_angstrom": 1.936, "formation_energy_ev_per_atom": 0.4, "pressure_gpa": -8.963, "bulk_modulus_gpa": 89.167, "shear_modulus_gpa": 70.288, "failures": [], "structure_from_the_learned_potential": {"cubic_cell_side_angstrom": 10.686, "positions_angstrom": {"B": [[2.295, 8.339, 3.382], [9.142, 10.374, 2.867], [5.947, 2.945, 9.517], [3.519, 2.234, 5.717], [8.215, 6.177, 0.509], [3.75, 2.782, 2.888], [4.395, 10.255, 10.108], [5.641, 9.071, 9.636], [8.644, 5.598, 3.141], [8.498, 5.572, 5.771], [7.711, 4.462, 0.644], [0.574, 2.039, 2.15], [10.667, 0.322, 2.16], [8.37, 1.028, 4.066], [0.125, 4.674, 4.455], [3.59, 8.494, 5.843], [0.98, 0.846, 0.853], [1.853, 2.504, 3.253], [4.521, 3.788, 5.786], [3.698, 10.521, 3.99], [9.279, 10.262, 4.599], [5.223, 10.68, 3.149], [5.484, 2.914, 2.292], [2.735, 3.811, 5.816], [8.875, 3.147, 0.754], [5.154, 7.435, 8.974], [1.831, 2.314, 5.034], [1.739, 4.027, 4.348], [7.382, 5.472, 7.145], [0.557, 2.866, 9.63], [4.412, 6.409, 2.983], [4.376, 1.535, 1.858], [6.063, 1.176, 2.098], [3.213, 1.488, 4.094], [6.312, 6.329, 1.853], [6.133, 4.426, 1.509], [6.094, 9.844, 0.339], [0.536, 7.999, 3.665], [10.684, 2.884, 0.559], [0.24, 10.501, 5.17], [10.661, 9.774, 3.502], [4.16, 9.077, 8.826], [6.553, 0.958, 3.934], [10.132, 3.566, 2.039], [1.339, 9.305, 4.605], [6.116, 4.49, 10.377], [5.932, 6.383, 10.145], [3.94, 9.555, 7.18], [5.642, 8.888, 7.886], [9.802, 1.306, 4.943], [9.44, 2.552, 9.816], [5.116, 5.711, 0.774]], "C": [[3.987, 6.956, 6.094], [10.146, 3.004, 8.463], [7.664, 5.573, 1.883], [0.487, 1.446, 5.574], [6.895, 0.507, 0.797], [7.353, 5.651, 9.937], [10.035, 5.135, 5.788], [10.003, 4.806, 3.066], [8.332, 6.484, 4.45], [8.096, 5.624, 8.602], [2.946, 9.209, 4.492], [2.618, 3.853, 2.961], [9.464, 5.81, 8.697], [5.715, 7.319, 2.967], [3.759, 6.202, 1.559]], "Si": [[3.052, 7.998, 1.487], [0.134, 1.505, 7.481], [2.215, 4.487, 7.666], [7.222, 10.248, 7.468], [3.452, 6.556, 7.884], [8.275, 9.95, 1.128], [0.442, 6.322, 2.566], [6.055, 3.931, 7.09], [6.209, 1.705, 7.76], [10.126, 6.383, 10.366], [7.341, 9.935, 5.071], [5.208, 8.98, 1.996], [3.884, 5.511, 4.865], [5.867, 7.109, 6.715], [3.989, 0.914, 7.184], [2.282, 2.322, 8.663], [2.108, 8.427, 8.216], [10.363, 10.14, 10.565], [3.079, 0.553, 0.649], [6.838, 7.624, 4.479], [5.213, 2.463, 4.415], [9.172, 1.807, 2.416], [10.064, 7.056, 5.181], [7.521, 1.866, 10.336], [10.52, 4.748, 7.577], [1.108, 8.219, 10.453], [1.001, 4.618, 10.586], [2.305, 5.133, 1.711], [9.621, 10.262, 8.204], [4.398, 1.633, 9.549], [0.174, 8.862, 6.669]]}}, "structure_relaxed_by_dft": {"cubic_cell_side_angstrom": 10.686, "positions_angstrom": {"B": [[2.287, 8.217, 3.418], [9.092, 10.461, 2.867], [5.934, 3.042, 9.385], [3.561, 2.179, 5.662], [8.246, 6.168, 0.515], [3.768, 2.797, 2.888], [4.439, 10.287, 10.134], [5.658, 9.032, 9.695], [8.648, 5.633, 3.162], [8.486, 5.544, 5.779], [7.702, 4.463, 0.655], [0.543, 2.046, 2.173], [10.62, 0.358, 2.131], [8.358, 1.04, 4.04], [0.133, 4.673, 4.462], [3.592, 8.433, 5.889], [0.891, 1.0, 0.77], [1.832, 2.508, 3.221], [4.565, 3.76, 5.789], [3.67, 10.418, 3.992], [9.285, 10.28, 4.561], [5.18, 0.093, 3.129], [5.443, 2.974, 2.296], [2.759, 3.766, 5.8], [8.823, 3.116, 0.793], [5.124, 7.448, 9.034], [1.851, 2.283, 5.006], [1.754, 4.031, 4.357], [7.385, 5.468, 7.156], [0.584, 2.91, 9.676], [4.335, 6.413, 3.032], [4.353, 1.544, 1.873], [6.058, 1.214, 2.095], [3.263, 1.446, 4.01], [6.291, 6.349, 1.886], [6.12, 4.425, 1.489], [6.065, 9.881, 0.384], [0.514, 8.021, 3.647], [10.612, 2.806, 0.562], [0.244, 10.533, 5.139], [10.641, 9.776, 3.465], [4.203, 9.049, 8.884], [6.52, 0.925, 3.964], [10.205, 3.72, 1.928], [1.32, 9.283, 4.674], [6.137, 4.537, 10.369], [5.928, 6.396, 10.138], [4.005, 9.494, 7.207], [5.68, 8.856, 7.891], [9.789, 1.303, 4.966], [9.371, 2.505, 9.75], [5.121, 5.722, 0.769]], "C": [[4.01, 6.898, 6.119], [10.168, 2.981, 8.47], [7.669, 5.627, 1.902], [0.512, 1.434, 5.543], [6.869, 0.591, 0.808], [7.376, 5.679, 9.938], [10.041, 5.124, 5.8], [10.003, 4.846, 3.072], [8.317, 6.493, 4.466], [8.121, 5.656, 8.601], [2.931, 9.139, 4.532], [2.629, 3.847, 2.98], [9.494, 5.839, 8.693], [5.664, 7.312, 3.003], [3.776, 6.189, 1.544]], "Si": [[3.015, 7.963, 1.473], [0.188, 1.493, 7.464], [2.249, 4.411, 7.637], [7.273, 10.204, 7.48], [3.473, 6.481, 7.91], [8.2, 9.995, 1.129], [0.51, 6.325, 2.657], [6.043, 3.924, 7.211], [6.294, 1.667, 7.599], [10.13, 6.413, 10.362], [7.332, 9.918, 5.07], [5.11, 8.96, 1.987], [3.824, 5.477, 4.876], [5.912, 7.086, 6.717], [4.081, 0.869, 7.132], [2.231, 2.268, 8.678], [2.135, 8.345, 8.229], [10.31, 10.114, 10.55], [3.046, 0.71, 0.495], [6.807, 7.634, 4.507], [5.307, 2.523, 4.372], [9.144, 1.897, 2.41], [10.063, 7.027, 5.193], [7.479, 1.868, 10.249], [10.544, 4.734, 7.592], [1.115, 8.25, 10.464], [0.857, 4.582, 0.128], [2.341, 5.122, 1.743], [9.673, 10.221, 8.167], [4.432, 1.667, 9.454], [0.24, 8.798, 6.665]]}}, "run_times": ["melt and quenches on learned NEPs in LAMMPS, and an anneal on PET-MAD-S 1.6, 6 runs (98 to 102 atoms): 2,317 to 2,646 s each on 4 vCPUs (Intel Xeon).", "r²SCAN+rVV10 relaxation in VASP, 6 runs (98 to 102 atoms): 474 to 782 s each on 16 vCPUs (AMD EPYC, Intel Xeon).", "r²SCAN response to a field in VASP, with no result, 3 runs: 38 to 4,507 s each on 16 vCPUs (AMD EPYC, Intel Xeon).", "r²SCAN+rVV10 elastic constants in VASP, 6 runs (98 to 102 atoms): 626 to 1,416 s each on 16 vCPUs (AMD EPYC, Intel Xeon).", "HSE06 levels in VASP, 4 runs (98 to 102 atoms): 59 to 146 s each on 16 vCPUs (AMD EPYC, Intel Xeon).", "r²SCAN optical spectrum in VASP, 4 runs (98 to 102 atoms): 298 to 401 s each on 16 vCPUs (AMD EPYC, Intel Xeon).", "r²SCAN response to a field in VASP (102 atoms): 986 s on 16 vCPUs (Intel Xeon).", "r²SCAN+rVV10 force constants in VASP (102 atoms): 635 s on 16 vCPUs (AMD EPYC)."]}